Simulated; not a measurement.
{"formula": "CsCl", "space_group": "Pm-3m", "property": "the optical frequencies, with the atoms that move in each", "method": {"name": "lattice dynamics at Γ, starting from the crystal as relaxed in HSEsol", "program": "our DFT code", "run_in": "HSEsol", "as_run": ["Our DFT code calculated the vibrations at Γ by perturbation theory in HSEsol, for the relaxed crystal."], "in_general": "The harmonic frequencies at the zone centre of the primitive cell are calculated in the ground state's own method and magnetic order, for a metal or an insulator. They leave out the longitudinal shift, anharmonicity and the rest of the zone, so they can't show that a crystal is stable. Against 15 or more crystals' measurements, r²SCAN's and HSE06's highest frequency was typically 2 or 3% off, more if soft. Our DFT code gives the force constants, or VASP the forces on displaced atoms, from which our own scripts take them. The scripts impose the crystal's symmetry and the acoustic sum rule, and find the modes."}, "notes": ["Our DFT code calculated the vibrations at Γ by perturbation theory in HSEsol, for the relaxed crystal."], "values": {"lowest_optical_vibration_at_Γ_in_cm⁻¹": 95, "highest_vibration_at_Γ_without_the_longitudinal_shift_in_cm⁻¹": 95}, "structure": {"cell": {"a": 4.073}, "sites": [["Cs", "1a", 0, 0, 0], ["Cl", "1b", 0.5, 0.5, 0.5]], "relaxed_in": "HSEsol", "starting_structure": "a measured one from the Crystallography Open Database"}, "notes_on_the_results": {"notes": ["Optical vibrations at Γ in cm⁻¹: 95 (×3). Its kinetic energy is 79% Cl and 21% Cs. In a polar crystal these are the transverse frequencies.", "Each element's frequency in cm⁻¹, if one of its atoms moved in every primitive cell, all in step, with the other atoms held, as a root mean square over sites and directions: Cs 43 and Cl 84. The root mean square of all the frequencies at Γ, with the three acoustic ones as zero, is 67 cm⁻¹."]}, "run_times": {"this_calculation": ["Our DFT code, HSEsol DFPT Γ-point phonons with their ground state (2 atoms, 128 k-points): 28 s on 16 vCPUs (Intel Xeon)."]}}